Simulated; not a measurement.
{"formula": "Zr3Zn4", "space_group": "I4/mmm", "property": "Bader charges", "method": {"name": "r²SCAN, with Bader's analysis of the density", "program": "our DFT code", "known_error": "In our tests on over 100 crystals, our DFT code's and VASP's mean charges of an element differed by 0.01 e in the median, and by about 0.3 e at most, in perchlorates, where our DFT code's match a calculation with all the electrons."}, "notes": ["Sites are numbered by element in the order of the structure's list, and are given only where an element's atoms differ by 0.05 e or more.", "A Bader charge is not an oxidation state: in a salt it's usually smaller, and in an alloy it also counts how the atoms share the space.", "Our own script averages the atoms' charges, and gives any maximum of the density on a bond between two like atoms of a non-metal or metalloid to those atoms.", "Electrons between the atoms, as in an electride, count as an atom's unless the density has a maximum there."], "structure": {"cell": {"a": 3.051, "c": 26.763}, "sites": [["Zr", "2a", 0, 0, 0], ["Zr", "4e", 0, 0, 0.2939], ["Zn", "4e", 0, 0, 0.1289], ["Zn", "4e", 0, 0, 0.4264]], "relaxed_in": "r²SCAN", "starting_structure": "a calculated one from the Alexandria database"}, "values": {"mean_charges_e": {"Zr": 0.68, "Zn": -0.51}, "charges_of_unlike_sites_e": {"Zr1": 1.02, "Zr2": 0.52}, "mean_basin_volumes_Å3": {"Zr": 18.6, "Zn": 17.2}}, "ground_state": {"method": "r²SCAN", "program": "our DFT code", "energy_above_hull_meV_per_atom": 133, "magnetic_order": "none"}, "run_times": {"this_property": ["Our DFT code, r²SCAN single point with Bader charges (7 atoms, 784 k-points): 37 s on 4 vCPUs (Intel Xeon)."]}}